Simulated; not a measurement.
{"formula": "V12ZnGa3", "space_group": "Pmmm", "property": "a calculation that gave no result", "of": {"calculation": "magnetocrystalline anisotropy", "settings": {"functional": "r2SCAN", "self-consistent": false}}, "method": {"name": "magnetocrystalline anisotropy, for the crystal as relaxed in r²SCAN", "program": "dft"}, "notes": ["The remaining notes are on the crystal's structure and ground state.", "r²SCAN can give a metal moments that are too large, or that the real one lacks, and can choose the wrong order."], "structure": {"cell": {"a": 4.77, "b": 4.747, "c": 9.516}, "sites": [["V", "2m", 0, 0.2505, 0], ["V", "2n", 0, 0.2504, 0.5], ["V", "2s", 0.5, 0, 0.1233], ["V", "2s", 0.5, 0, 0.3731], ["V", "4x", 0.2507, 0.5, 0.2507], ["Zn", "1f", 0.5, 0.5, 0], ["Ga", "1h", 0.5, 0.5, 0.5], ["Ga", "2q", 0, 0, 0.2505]], "relaxed_in": "r²SCAN", "starting_structure": "a calculated one from the Alexandria database"}, "ground_state": {"method": "r²SCAN", "program": "dft", "energy_above_hull_meV_per_atom": 49, "magnetic_order": "ferromagnetic"}, "notes_on_the_results": {"notes": ["The anisotropy is not settled, since the spins' response to spin–orbit coupling comes out unstable. An unstable response may be the method's fault, or the calculated collinear order may be no minimum."]}, "run_times": {"this_calculation": ["r²SCAN single point with force-theorem magnetic anisotropy, stopped by an error, 3 runs (16 atoms, 216 k-points, spin-polarised): 50 s to 6.2 min each on 16 vCPUs, summing to 8.0 min."]}}